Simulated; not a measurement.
{"fragment": "CCHCH2O", "formula": "C3H3O", "face": "Pt(111)", "about": "Part of a network of reactions for the thermal atomic layer deposition of Pt on itself. The slab was cut from the crystal at rev-vdW-DF2's lattice (a = 3.954 Å), and is 6.8 Å thick, with its lowest 50% of atoms held. In rev-vdW-DF2's tests of this slab with Cl, CO and an adatom, a finer k-mesh than the energies' moved an energy of adsorption by up to 0.02 eV (1.5%), a wider cell (where the site was the same) by 0.03 eV (1.7%), and more held layers by 0.04 eV (2.7%), where the percentages are of those energies' mean size.", "method": "Plane-wave PAW DFT. rev-vdW-DF2 made the structures and vibrations, from starts that learned potentials proposed, and r²SCAN+rVV10, optB88-vdW and RPBE are single points on those structures. optB88-vdW is close kin to rev-vdW-DF2, so their agreement shows little, and RPBE has no dispersion, so it binds large fragments too weakly. A star marks what is adsorbed. Each fragment is alone in its cell on a clean face, where a film that grows is crowded and rough. Energies are electronic, with no zero-point energy unless they say so. The slab is Pt76, with its lowest 38 atoms held, in a cell of 1.29 nm² by 22.5 Å, with a dipole correction. Its k-mesh is 2×2 shifted for structures and 3×3 shifted for energies, which are extrapolated from a Gaussian smearing of 0.2 eV. Each energy had a search for lower electronic states. rev-vdW-DF2's also tested for a magnet, and the other methods have spin only where it found one. Free molecules and solids were relaxed in rev-vdW-DF2 too, in cells and meshes of their own, and each method has one cutoff for them and the slab. Atoms count as bonded within 1.22 times the sum of their covalent radii plus 0.1 Å, and hollows of different stacking aren't told apart. Wavenumbers are with the slab held still, so by the reduced mass the stretch of a bond to one of its atoms is too low, by up to about half where that atom is much the lighter.", "search": "The learned potential PET-MAD relaxed 112 starts, which were made by docking it at random sites. It then tried 64 changes to the lowest. Another learned potential relaxed 144 more starts. DFT relaxed 4 of the proposed structures.", "known_errors": ["Against 9 binding energies of H, O and small molecules on Ru, Rh and Ir, derived from measurements, the mean absolute error was 0.33 eV (29% of the mean size) in rev-vdW-DF2, 0.49 (43%) in r²SCAN+rVV10, 0.33 (29%) in optB88-vdW and 0.29 (25%) in RPBE. In rev-vdW-DF2, all of them were too strong. RPBE's error is mostly that of NH₃ and two alkanes, which it binds too weakly or not at all. In rev-vdW-DF2, 7 differences between them of over 0.2 eV (0.61 on average) were 25% off, and 100% had the right sign. So rev-vdW-DF2 missed our pass mark (0.2 eV and 25%, with differences under 50% off and 85% right in sign). Trends between faces are barely tested. No measured case had a halogen, a precursor or a large ligand, or was on Mo or a compound.", "A random 75 early fragments were searched again, about three times as hard and from another seed. In rev-vdW-DF2 that found a state over 0.1 eV lower (3% of a mean formation energy) in 6 of them, by at most 0.8 eV. The larger ones among them had had about 50 to 65 starts on PET-MAD, where later ones have 112."], "first_starts_that_became_something_else_on_PET-MAD": {"CCHCHO* + H*": 27, "cyclo[CCHCH2O]*": 2}, "formation_energy_eV": {"reaction": "3 CH4(g) + H2O(g) → CCHCH2O* + 5.5 H2(g)", "rev-vdW-DF2": 3.77, "r²SCAN+rVV10": 3.89, "optB88-vdW": 3.81, "RPBE": 5.23, "range": "1.46 eV, 35% of their mean size (0.12 eV without RPBE)", "signs": "agree"}, "in_rev-vdW-DF2": {"bonded": "C to 3 Pt; C to 1 Pt; O to 1 Pt", "bonds_to_the_slab_Å": {"C1–Pt(s)": [1.97, 1.99, 2.12], "C2–Pt(s)": [2.19], "O7–Pt(s)": [2.01]}, "own_bonds_Å": {"C1–C2": 1.42, "C2–H3": 1.1, "C2–C4": 1.52, "C4–H5": 1.11, "C4–H6": 1.11, "C4–O7": 1.4}, "bader_charge_e": -0.46, "bader_charges_e": {"C1": -0.24, "C2": -0.04, "H3": 0.07, "C4": 0.56, "H5": 0.03, "H6": 0.04, "O7": -0.89}, "work_function_eV": {"clean": 5.95, "with_it": 5.49}, "d_band_centre_of_the_bonded_atoms_when_clean_eV": -2.18, "largest_move_of_a_slab_atom_Å": 0.22, "wavenumbers_cm-1": "113 175 201 332 372 433 453 534 704 825 847 941 1037 1174 1191 1258 1346 1386 2833 2861 3018", "poses_and_their_eV_above_it_on_the_structures_mesh": [["C to 3 Pt; C to 1 Pt; O to 1 Pt", 0.0], ["C to 3 Pt; C to 1 Pt; O to 2 Pt", 0.13], ["C to 3 Pt; C to 1 Pt; O to 1 Pt", 0.21]], "structure_Å": "C1 0.00 0.00 1.14; C2 -0.54 0.90 2.09; H3 -1.40 0.55 2.68; C4 0.22 2.04 2.74; H5 -0.53 2.83 2.97; H6 0.62 1.68 3.71; O7 1.31 2.58 2.05; Pt(s) -1.16 1.40 0.05; Pt(s) 1.65 0.11 0.07; Pt(s) -0.71 -1.57 0.15; Pt(s) 1.20 2.96 0.08"}, "run_times": ["a search for a fragment's poses with the learned potential PET-MAD (83 atoms): 543 s on 16 vCPUs (AMD EPYC).", "relaxations with a learned potential, and not DFT (83 atoms): 20 s on one shared H100.", "rev-vdW-DF2 relaxation of a slab, 5 runs (76 to 83 atoms): 85 to 499 s each on 16 vCPUs (AMD EPYC, Intel Xeon).", "rev-vdW-DF2 single point on a slab, with a search for lower electronic states, 3 runs (76 to 83 atoms): 46 to 491 s each on 16 vCPUs (AMD EPYC, Intel Xeon).", "r²SCAN+rVV10 single point on a slab, with a search for lower electronic states, 2 runs (76 to 83 atoms): 195 to 208 s each on 16 vCPUs (AMD EPYC).", "optB88-vdW single point on a slab, with a search for lower electronic states, 2 runs (76 to 83 atoms): 71 to 84 s each on 16 vCPUs (AMD EPYC).", "RPBE single point on a slab, with a search for lower electronic states, 2 runs (76 to 83 atoms): 78 to 90 s each on 16 vCPUs (AMD EPYC).", "rev-vdW-DF2 force constants of an adsorbate by finite differences in the DFT code, 2 runs (83 atoms): 720 to 1,070 s each on 16 vCPUs (AMD EPYC, Intel Xeon)."]}